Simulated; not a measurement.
{"formula": "AlOF", "space_group": "P2_1/c", "property": "electric field gradients and quadrupole couplings", "method": {"name": "r²SCAN", "program": "dft", "known_error": "In our tests on 74 crystals, 83 quadrupole couplings of various elements lay typically 10% from the measured ones, and within 25% four times in five, though small ones can be far off."}, "notes": ["The gradients are for atoms at rest. Vzz is the tensor's principal value of largest size. A coupling is the size of eQVzz/h, for the isotope's tabulated quadrupole moment Q (Stone, IAEA, INDC(NDS)-0833, 2021).", "The remaining notes are on the crystal's structure and ground state.", "The gap in r²SCAN is typically 20 to 30% too narrow, by our tests."], "caution": "The crystal's structure or ground state is in some doubt; see the notes after the results.", "structure": {"cell": {"a": 4.751, "b": 4.591, "c": 5.987, "beta": 103.58}, "sites": [["Al", "4e", 0.2065, 0.1022, 0.1821], ["O", "4e", 0.0868, 0.1764, 0.8817], ["F", "4e", 0.4634, 0.666, 0.8085]], "relaxed_in": "r²SCAN", "starting_structure": "a calculated one from the Alexandria database"}, "values": {"sites": {"Al": {"Vzz_1e21_V_per_m2": -2.21, "asymmetry": 0.29, "Vzz_axis": "at 27° to its shortest bond (to O)", "isotope": "27Al", "quadrupole_coupling_size_MHz": 7.84, "highest_NQR_line_MHz": 2.32}, "O": {"Vzz_1e21_V_per_m2": -4.64, "asymmetry": 0.39, "isotope": "17O", "quadrupole_coupling_size_MHz": 2.87, "highest_NQR_line_MHz": 0.837}, "F": {"Vzz_1e21_V_per_m2": 11.0, "asymmetry": 0.39}}}, "ground_state": {"method": "r²SCAN", "program": "dft", "energy_above_hull_meV_per_atom": 59, "magnetic_order": "none"}, "notes_on_the_results": {"notes": ["By Löwdin's projections, Al's p orbital along the axis of Vzz holds 0.38 electrons, and the two across it 0.36 each on average. These counts move charge from anions to cations, so they compare only between sites with like neighbours, and to about 0.03 electron. In our tests an imbalance of under 0.2 electron followed the gradient poorly.", "The remaining notes are on the crystal's structure and ground state.", "Another structure of this formula, one from the Materials Project in space group Pnma, lies 25 meV per atom below the crystal."]}, "run_times": {"this_property": ["r²SCAN single point with electric field gradients (12 atoms, 300 k-points): 11 s on 4 vCPUs (AMD EPYC).", "r²SCAN single point (12 atoms, 300 k-points): 15 s on 4 vCPUs (AMD EPYC).", "Together these used 1.7 vCPU-minutes."]}}